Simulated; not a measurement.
{"formula": "Li3Ra2TaN4", "space_group": "C2/c", "property": "spin–orbit splittings at the band edges", "method": {"name": "r²SCAN with spin–orbit coupling", "program": "dft", "known_error": "In our tests on 11 semiconductors with no atom heavier than tellurium, r²SCAN's split-off energies were typically 5% under the measured ones (in Carrier and Wei, arXiv:cond-mat/0403409), while its gaps are usually too narrow, and its spin splittings have had only one test against measurement (Sakano et al., arXiv:1205.3005)."}, "notes": ["The bands, and so the gap, were made self-consistent with spin–orbit coupling, with no atom moved.", "The crystal has an inversion, which with time reversal keeps every level twofold, so no band's spins are split.", "Coordinates of k are in the reciprocal axes of the conventional cell.", "The remaining notes are on the crystal's structure and ground state.", "Nearly all the compounds of Ra from which the hull is built are copies of like elements' compounds, so a missing competing phase is likelier than usual.", "The gap in r²SCAN is typically 20 to 30% too narrow, by our tests."], "values": {"r²SCAN_gap_without_the_coupling_eV": 2.68, "r²SCAN_gap_with_the_coupling_eV": 2.67, "valence_top_at": "near k = (1, 0.25, 0)", "conduction_bottom_at": "Γ", "valence_spin_splitting_meV": 0, "valence_spin_splitting_coefficient_α_eV_Å": 0, "conduction_spin_splitting_meV": 0, "conduction_spin_splitting_coefficient_α_eV_Å": 0}, "structure": {"cell": {"a": 11.425, "b": 5.733, "c": 11.22, "beta": 117.93}, "sites": [["Li", "4e", 0, 0.0927, 0.25], ["Li", "8f", 0.1804, 0.2217, 0.5467], ["Ra", "8f", 0.1519, 0.2708, 0.1105], ["Ta", "4e", 0, 0.6171, 0.25], ["N", "8f", 0.0745, 0.1812, 0.6614], ["N", "8f", 0.1362, 0.4119, 0.3814]], "relaxed_in": "r²SCAN", "starting_structure": "a guess, made by putting other elements into another crystal's structure, with its cell estimated from like compounds, by learned potentials and a fit to DFT's volumes"}, "ground_state": {"method": "r²SCAN", "program": "dft", "energy_above_hull_meV_per_atom": 11, "magnetic_order": "none"}, "notes_on_the_results": {"notes": ["Without the coupling, neither edge is a threefold level that lies clear of the other bands, so no split-off energy is given."]}, "run_times": {"this_property": ["r²SCAN+SOC single point with band energies (20 atoms, 30 k-points, with a search for the band edges over many further k-points): 16 min on 16 vCPUs (Intel Xeon)."]}}